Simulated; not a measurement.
{"formula": "C8H24MnN2Se10Sn4", "space_group": "I-4", "property": "Bader charges", "method": {"name": "r²SCAN+rVV10, with Bader's analysis of the density", "program": "our DFT code", "known_error": "In our tests on over 100 crystals, our DFT code's and VASP's mean charges of an element differed by 0.01 e in the median, and by about 0.3 e at most, in perchlorates, where our DFT code's match a calculation with all the electrons."}, "notes": ["Sites are numbered by element in the order of the structure's list, and are given only where an element's atoms differ by 0.05 e or more.", "A Bader charge is not an oxidation state: in a salt it's usually smaller, and in an alloy it also counts how the atoms share the space.", "Our own script averages the atoms' charges, and gives any maximum of the density on a bond between two like atoms of a non-metal or metalloid to those atoms.", "The values leave out spin–orbit coupling.", "The remaining notes are on the crystal's structure and ground state.", "Without a U, the gap in r²SCAN+rVV10 of a compound with moments on an open d shell can be several times too narrow.", "r²SCAN+rVV10 can choose the wrong magnetic order, or give one to a crystal that really has none."], "values": {"mean_charges_e": {"N": -1.06, "H": 0.08, "Mn": 1.12, "Sn": 1.27, "C": 0.23, "Se": -0.78}, "charges_of_unlike_sites_e": {"Se1": -0.7, "Se2": -0.73, "Se3": -0.86}, "mean_basin_volumes_Å3": {"N": 7.3, "H": 6.3, "Mn": 15.8, "Sn": 21.0, "C": 9.3, "Se": 39.9}}, "structure": {"cell": {"a": 9.835, "c": 15.335}, "sites": [["N", "2a", 0, 0, 0], ["N", "2c", 0, 0.5, 0.25], ["H", "8g", 0.0284, 0.149, 0.0961], ["H", "8g", 0.0512, 0.3611, 0.1517], ["H", "8g", 0.0699, 0.1353, 0.9028], ["H", "8g", 0.0585, 0.7046, 0.2355], ["H", "8g", 0.0908, 0.3751, 0.3453], ["H", "8g", 0.095, 0.8087, 0.0143], ["Mn", "2b", 0, 0, 0.5], ["Sn", "8g", 0.0829, 0.3117, 0.6567], ["C", "8g", 0.0361, 0.6182, 0.1934], ["C", "8g", 0.0549, 0.8887, 0.0562], ["Se", "4f", 0, 0.5, 0.5548], ["Se", "8g", 0.1101, 0.7832, 0.7485], ["Se", "8g", 0.1293, 0.8069, 0.4292]], "relaxed_in": "r²SCAN+rVV10", "starting_structure": "a calculated one from the Materials Project"}, "ground_state": {"method": "r²SCAN+rVV10", "program": "our DFT code", "energy_above_hull_meV_per_atom": 66, "magnetic_order": "antiferromagnetic"}, "notes_on_the_results": {"notes": ["The remaining notes are on the crystal's structure and ground state.", "The spins lie 9.8 Å or more apart and hardly couple, so they would be paramagnetic at all but the lowest temperatures."]}, "run_times": {"this_property": ["Our DFT code, r²SCAN+rVV10 single point with Bader charges (98 atoms, 32 k-points, spin-polarised): 6.0 min on 16 vCPUs (AMD EPYC)."]}}